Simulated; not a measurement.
{"formula": "Ca3LaCr2Ti2O12", "space_group": "P1", "property": "effective masses", "method": {"name": "r²SCAN+U without spin–orbit coupling or phonons, as the bare bands' conductivity masses, averaged over each edge's carriers at 300 K", "program": "The DFT code and BoltzTraP2 26.3.1"}, "notes": ["A carrier's mass is the harmonic mean over directions.", "The distance to the next band is the least at one k-point, among the states within 0.1 eV of the edge.", "The moments are held in their order, which a real crystal may have lost at 300 K. Another order, even of nearly the same energy, can halve or double a heavy mass.", "Values are capped at 50 mₑ. A heavier mass is only rough, and the interpolation's noise can make it far too light.", "The calculated cell is nearly 4 copies of a smaller one. That folds the bands, so the next band can be the same one, brought from another wavevector.", "These masses can depend strongly on the U, and with the same U two codes differed by a quarter in one of our tests. Real carriers in such a crystal may hop as small polarons, which are left out.", "The remaining notes are on the crystal's structure and ground state.", "In our tests on oxides, the gap in r²SCAN with a U missed measured ones by 0.5 eV on average, and was about as often too wide as too narrow.", "r²SCAN+U can choose the wrong magnetic order, or give one to a crystal that really has none."], "caution": "Some of these results are doubtful; see the notes after them.", "structure": {"cell": {"a": 5.401, "b": 5.437, "c": 7.622, "alpha": 89.92, "beta": 89.95, "gamma": 89.36}, "sites": [["Ca", "1a", 0, 0, 0], ["Ca", "1a", 0.0176, 0.9307, 0.5034], ["Ca", "1a", 0.5019, 0.426, 0.5044], ["La", "1a", 0.514, 0.491, 0.001], ["Cr", "1a", 0.0101, 0.4631, 0.2561], ["Cr", "1a", 0.5082, 0.9653, 0.7498], ["Ti", "1a", 0.009, 0.4658, 0.7446], ["Ti", "1a", 0.5108, 0.9622, 0.259], ["O", "1a", 0.0683, 0.4437, 0.0066], ["O", "1a", 0.2221, 0.1826, 0.7113], ["O", "1a", 0.2219, 0.1883, 0.2934], ["O", "1a", 0.2947, 0.6746, 0.7179], ["O", "1a", 0.2978, 0.6783, 0.2889], ["O", "1a", 0.4354, 0.9631, 0.0044], ["O", "1a", 0.5826, 0.9745, 0.5009], ["O", "1a", 0.7251, 0.2516, 0.7807], ["O", "1a", 0.7268, 0.2468, 0.2205], ["O", "1a", 0.7977, 0.7449, 0.2105], ["O", "1a", 0.7951, 0.7487, 0.7941], ["O", "1a", 0.935, 0.4899, 0.4967]], "relaxed_in": "r²SCAN+U (U = 1 eV on Cr and 1.4 eV on Ti)", "starting_structure": "a calculated one from the Materials Project"}, "values": {"electron_mass_mₑ": 4.7, "electron_masses_by_direction_mₑ": {"along c": 2.6, "along [1−10]": 4.0, "along [110]": "over 50"}, "electron_density_of_states_mass_mₑ": 8.5, "effective_density_of_conduction_states_at_300_K_per_cm3": 6.2e+20, "distance_to_the_next_conduction_band_of_its_spin_eV": 1.87, "hole_mass_mₑ": 2.0, "hole_masses_by_direction_mₑ": {"at 9° from [1−10]": 1.1, "at 9° from c": 1.6, "along [110]": "over 50"}, "hole_density_of_states_mass_mₑ": 6.9, "effective_density_of_valence_states_at_300_K_per_cm3": 4.5e+20, "distance_to_the_next_valence_band_of_its_spin_eV": 0.06}, "ground_state": {"method": "r²SCAN+U", "program": "dft", "energy_above_hull_meV_per_atom": 14, "magnetic_order": "antiferromagnetic"}, "notes_on_the_results": {"notes": ["Electrons: 2.59 mₑ along c, 4.00 along [1−10] and 3500 along [110], with a harmonic mean of 4.71. Their density-of-states mass, with all bands and valleys, is 8.48 mₑ. At the edge's own wavevector, the next band of its spin lies 2.21 eV higher. Among the states within 0.1 eV of the edge, that vertical distance falls to about 1.87 eV.", "Holes: 1.15 mₑ at 9° from [1−10], 1.59 at 9° from c and 250 along [110], with a harmonic mean of 1.99. Their density-of-states mass, with all bands and valleys, is 6.85 mₑ. At the edge's own wavevector, the next band of its spin lies 0.17 eV lower. Among the states within 0.1 eV of the edge, that vertical distance falls to about 0.06 eV.", "The gap of these bands, 0.24 eV, is well under HSE06's, 1.47, but HSE06 can overstate the gaps of such compounds, so either may be the nearer.", "The real crystal may be a metal, without these band edges."], "on_the_method": {"known_error": "We have no test on magnets or on bands as narrow as its electrons', whose masses depend strongly on the functional and the U, and whose real carriers often hop as small polarons."}}, "run_times": {"this_property": ["r²SCAN+U single point with band energies, 6 runs (40 atoms, 200 k-points, spin-polarised): from 3.6 min (bands at 1 k-point) to 8.3 min (bands at 320 k-points) on 16 vCPUs (AMD EPYC), summing to 39 min.", "BoltzTraP2, band interpolation and Boltzmann transport (40 atoms, 8 bands, 589 irreducible k-points): 7 s on 4 vCPUs (AMD EPYC).", "Together these used 10 vCPU-hours."]}}